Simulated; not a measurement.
{"formula": "Sr3Pd7Sb2", "space_group": "P2/m", "property": "plasma frequency and Fermi velocity", "method": {"name": "r²SCAN", "program": "The DFT code and BoltzTraP2 26.3.1", "known_error": "In our tests on 28 metals, its plasma frequencies missed the measured ones by 13% in the median and were mostly too high, most of all in the magnets Fe and FeSn, at 1.7 and 2.6 times the measured."}, "notes": ["BoltzTraP2 interpolated the bands from 1607 irreducible k-points. The sums over the Fermi surface are at 300 K, without spin–orbit coupling. The plasma frequency is Drude's, unscreened. All electrons are taken to have one mean free path λ, which isn't calculated. Correlations that make electrons heavier are left out."], "structure": {"cell": {"a": 5.115, "b": 4.485, "c": 11.907, "beta": 96.53}, "sites": [["Sr", "1a", 0, 0, 0], ["Sr", "2m", 0.2211, 0, 0.3642], ["Pd", "1e", 0.5, 0.5, 0], ["Pd", "2m", 0.4639, 0, 0.8556], ["Pd", "2n", 0.2123, 0.5, 0.1806], ["Pd", "2n", 0.2705, 0.5, 0.5518], ["Sb", "2n", 0.2637, 0.5, 0.7716]], "relaxed_in": "r²SCAN", "starting_structure": "a calculated one from the Alexandria database"}, "values": {"plasma_frequency_eV": 3.2, "rms_fermi_velocity_1e5_m_per_s": 5.01, "resistivity_times_mean_free_path_1e-16_ohm_m2": 25.6, "lowest_plasma_frequency_eV": 2.52, "highest_plasma_frequency_eV": 3.52, "resistivity_times_mean_free_path_along_best_axis_1e-16_ohm_m2": 21.3, "resistivity_times_mean_free_path_along_worst_axis_1e-16_ohm_m2": 37.6}, "ground_state": {"method": "r²SCAN", "program": "dft", "energy_above_hull_meV_per_atom": 65, "magnetic_order": "none"}, "notes_on_the_results": {"notes": ["The plasma frequency is 3.52 eV at 4° from c, 3.46 along b and 2.52 at 4° from the normal to the bc plane, with a root mean square of 3.20. On their own k-mesh, these sums have 0.35 states per eV and atom at the Fermi level.", "The resistivity times λ is 21.3 × 10⁻¹⁶ Ω m² at 3° from c, 22.9 along b and 37.6 at 3° from the normal to the bc plane, with a harmonic mean of 25.6."]}, "run_times": {"this_property": ["r²SCAN single point with band energies, 8 runs (12 atoms, 168 k-points): from 22 s (bands at 88 k-points) to 66 s (bands at 320 k-points) on 16 vCPUs (Intel Xeon), summing to 6.0 min.", "BoltzTraP2, band interpolation and Boltzmann transport, 4 runs (12 atoms): from 2 s (6 bands, 88 irreducible k-points) to 11 s (7 bands, 1,607 irreducible k-points) on 4 vCPUs (Intel Xeon), summing to 19 s.", "Together these used 98 vCPU-minutes."]}}